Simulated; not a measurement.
{"formula": "FeCoRuAl", "space_group": "F-43m", "property": "orbital make-up of the electronic states", "method": {"name": "r²SCAN, with Löwdin's projections of the states", "program": "our DFT code", "known_error": "In our tests on 61 crystals, our DFT code and VASP agreed within 0.05 eV on a centre and 1 point on a share nine times in ten, but another choice of orbitals often changes a share by 10 to 60% of itself, and typically moves a centre by 0.1 eV, or by 0.3 for an early metal's d and 0.7 for a metal's p."}, "notes": ["Our DFT code projects the states on free atoms' orbitals, made orthogonal by Löwdin's method, and our own script averages over energy, so counts and shares are approximate.", "A shell's centre is the mean energy of the middle 80% of its filled states, over all its element's atoms, and its marks are the means around their 10% and 90% points. Its count includes its share of the bonds, so a formally empty shell has one too.", "Energies are from the Fermi level, and states are counted down to −12 eV, or −17 for Al 3p. A shell may have gaps between its marks, so its centre is a mean and needn't be a level. Weight in a distant band can pull a mark far out, and the centre too.", "Densities of states are of both spins, and are converged to about 5%, except beside narrow peaks and in dips. Those at the Fermi level are averaged over about 0.1 eV, so beside a steep edge they take in its tail.", "The rest of the states lies in shells that aren't named, such as most elements' outer s, or in no orbital, as between the atoms. Most metals' empty p shells aren't projected on, so their neighbours' counts and shares take in part of that weight.", "The remaining notes are on the crystal's structure and ground state.", "r²SCAN puts the magnetic metals Cr, Fe and Co too low in energy beside many of their compounds, so one that has been made can seem unstable, most of all where that element is among its competing phases.", "r²SCAN can give a metal moments that are too large, or that the real one lacks, and can choose the wrong order."], "values": {"filled_shells": {"Fe 3d": {"electrons_per_atom": 6.5, "centre_eV": -3.04, "lower_mark_eV": -4.9, "upper_mark_eV": -1.0}, "Co 3d": {"electrons_per_atom": 7.9, "centre_eV": -1.92, "lower_mark_eV": -4.0, "upper_mark_eV": -0.5}, "Ru 4d": {"electrons_per_atom": 7.7, "centre_eV": -2.4, "lower_mark_eV": -4.9, "upper_mark_eV": -0.5}, "Al 3p": {"electrons_per_atom": 2.4, "centre_eV": -3.54, "lower_mark_eV": -6.2, "upper_mark_eV": -1.0}}, "states_at_the_fermi_level_per_eV_per_atom": 0.58, "mean_states_per_eV_per_atom_in_ranges_from_the_fermi_level": {"−1.5 to 0 eV": 1.21, "−0.3 to 0 eV": 0.76, "0 to 0.3 eV": 0.4, "0 to 1.5 eV": 0.37}, "shares_at_the_fermi_level_percent": {"Co 3d": 46, "Ru 4d": 33, "Fe 3d": 8, "Al 3p": 5, "the rest": 7}, "states_at_the_fermi_level_per_eV_per_atom_of_its_element": {"Fe 3d": 0.18, "Co 3d": 1.07, "Ru 4d": 0.76, "Al 3p": 0.12}}, "structure": {"cell": {"a": 5.831}, "sites": [["Fe", "4a", 0, 0, 0], ["Co", "4c", 0.25, 0.25, 0.25], ["Ru", "4d", 0.75, 0.75, 0.75], ["Al", "4b", 0.5, 0.5, 0.5]], "relaxed_in": "r²SCAN", "starting_structure": "a calculated one from the Open Quantum Materials Database"}, "ground_state": {"method": "r²SCAN", "program": "our DFT code", "energy_above_hull_meV_per_atom": 103, "magnetic_order": "ferromagnetic"}, "notes_on_the_results": {"notes": ["Within 1.5 eV of the Fermi level the density of states, per eV and atom and averaged over about 0.1 eV, is highest (2.31) at −0.70 eV. It stays above half of that from −0.88 to −0.48 eV. Within 1.5 eV of the Fermi level it is lowest (0.13) at +0.75 eV."]}, "run_times": {"this_property": ["Our DFT code, r²SCAN single point with density of states (4 atoms, 11×11×11 k-mesh, 20×20×20 k-mesh for the density of states, spin-polarised): 1.8 min on 4 vCPUs (Intel Xeon)."]}}